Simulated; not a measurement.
{"formula": "Na2TcF6", "space_group": "P-3m1", "property": "altermagnetism and spin splitting", "method": {"name": "r²SCAN", "program": "dft", "known_error": "Its classing of a given order agreed with a second analysis for all 137 antiferromagnets in our tests, so it is as sure as the calculated order and structure."}, "notes": ["These values belong to the calculated collinear order, which may well not be the real one, and another order would have others.", "The remaining notes are on the crystal's structure and ground state.", "r²SCAN can choose the wrong magnetic order, or give one to a crystal that really has none."], "caution": "The crystal's structure or ground state is in some doubt; see the notes after the results.", "values": {"is_altermagnet": false, "largest_spin_moment_within_a_sphere_μB": 1.71}, "structure": {"cell": {"a": 5.543, "c": 4.332}, "sites": [["Na", "2d", "1/3", "2/3", 0.3456], ["Tc", "1a", 0, 0, 0], ["F", "6i", 0.1695, 0.8305, 0.7575]], "relaxed_in": "r²SCAN", "starting_structure": "a calculated one from the Materials Project"}, "ground_state": {"method": "r²SCAN", "program": "dft", "energy_above_hull_meV_per_atom": 85, "magnetic_order": "antiferromagnetic"}, "notes_on_the_results": {"notes": ["In the calculated order, spins are opposed in all of the Tc–Tc pairs at 4.33 Å and in 2/3 at 5.54 Å. The real crystal's pattern can be another.", "It isn't an altermagnet, since a translation takes one spin's atoms to the other's, which makes the two spins' bands the same at every k-point. None of the orders that were searched is one.", "The remaining notes are on the crystal's structure and ground state.", "The crystal lies 85 meV per atom above another structure of this formula, one from OQMD in space group P4_2/mnm.", "Without a U, the gap in r²SCAN of a compound with moments on an open d shell can be several times too narrow."]}}